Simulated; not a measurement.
{"material": "amorphous Ge₃₅Si₂₆Se₃₉", "family": "selector and phase-change alloys", "design": {"base": "Se", "second": "Ge", "second_percent": 35, "third": "Si", "third_percent": 26, "fourth": null, "fourth_percent": 0}, "nominal_atomic_percent": {"Ge": 35.0, "Se": 39.0, "Si": 26.0}, "method": "One cell of this glass, which learned potentials quenched from the melt and DFT then relaxed. One cell's values scatter about the glass's. The melts were cooled under a load, which was chosen to bring six trial glasses near their measured densities. So fast a quench leaves more disorder than a real glass has, and the composition may really crystallise or unmix. VASP then calculated the cells in r²SCAN+rVV10 at one k-point, without spin. A cell counts as relaxed if no force is over 0.15 eV/Å. A learned potential proposes how the ions follow a strain or a field, and directions in which it slides are pinned. That can leave one cell's modulus a fifth too high. The moduli are Voigt's averages, an upper bound. Neighbours are counted within 0.4 Å of the sum of their covalent radii but not across four-membered rings, and their means are over the atoms. The mean bond length averages each kind of bond's median. The formation energy is from the elements' crystals and molecules, whose runs had their own cutoff and k-meshes, with no correction. The electrons' responses are plain r²SCAN's. The spectrum is of independent electrons on a finer mesh, with the empty bands raised by HSE06's shift. Tauc's line is fitted where α is 100,000 to 400,000 per cm. The index is at 1550 nm, from that spectrum alone. The index leaves out the defects' absorption, below the Tauc gap or under 0.25 eV in r²SCAN. A nearly gapless cell's index can be a fifth from the others'.", "check_against_measurements": {"summary": "Against measurements on chalcogenide films and glasses, this method's mean error, and its root-mean-square error in a change, were: density 3% low and 4% (32 cases, and 1 with no value); Young's modulus 14% low and 20% (32 cases); index 7% high and 11% (18 cases); dielectric constant κ 4% high and 24% (8 cases, and 2 with no value); Tauc gap 22% low and 29% (27 cases). Over amorphous materials of all sorts, they were 1% high and 2% for 50 bond lengths, and 1% high and 13% for 53 coordination numbers. Between like materials the Tauc gap did no better than predicting no change. There were too few cases to judge dielectric constant κ. No formation energy or thermal conductivity was compared.", "properties": {"density": {"bar": "met", "least_change_taken_as_resolved": "10%"}, "Young's modulus": {"bar": "missed, with an error in a change of 20%, against a bar of 13% and 44% for predicting no change", "least_change_taken_as_resolved": "22%"}, "refractive index": {"bar": "missed, with an error in a change of 11%, against a bar of 3.5% and 22% for predicting no change", "least_change_taken_as_resolved": "13%"}, "mean bond length": {"bar": "missed, with an error in a change of 2.7% among films, against a bar of 2% and 22% for predicting no change", "least_change_taken_as_resolved": "4%"}, "mean coordination number": {"bar": "missed, with an error in a change of 13% (15% among films), against a bar of 10% and 69% for predicting no change", "least_change_taken_as_resolved": "17%"}}, "failed": {"Tauc gap, between like materials": "an error in a change of 29%, against a bar of 9% and 24% for predicting no change"}}, "atoms_in_the_cell": {"Ge": 35, "Se": 39, "Si": 26}, "density_g_per_cm3": 4.161, "youngs_modulus_gpa": 45.017, "mean_coordination": 3.16, "mean_bond_length_angstrom": 2.401, "formation_energy_ev_per_atom": -0.105, "bulk_modulus_gpa": 29.698, "shear_modulus_gpa": 18.045, "failures": [], "structure_from_the_learned_potential": {"cubic_cell_side_angstrom": 13.632, "positions_angstrom": {"Ge": [[5.319, 12.058, 13.414], [6.04, 13.573, 10.092], [0.014, 6.605, 5.027], [6.361, 10.77, 1.659], [3.435, 11.244, 8.451], [5.103, 4.774, 9.745], [3.161, 10.848, 6.088], [10.166, 8.269, 6.443], [10.012, 4.105, 9.249], [5.469, 1.683, 11.696], [5.895, 11.359, 11.109], [2.908, 5.717, 10.593], [6.842, 3.7, 11.178], [4.918, 9.655, 9.632], [9.89, 5.956, 5.831], [2.308, 3.917, 2.309], [6.628, 6.278, 8.538], [8.145, 10.566, 11.53], [1.996, 7.661, 4.148], [7.63, 8.668, 1.097], [10.253, 0.002, 10.645], [12.592, 1.854, 4.857], [6.455, 8.661, 7.892], [11.272, 11.446, 7.402], [2.973, 1.983, 11.867], [4.962, 2.77, 5.778], [0.7, 11.102, 3.334], [11.344, 9.512, 1.49], [7.615, 5.332, 6.472], [4.563, 12.26, 4.632], [7.887, 2.752, 9.024], [5.621, 4.536, 13.459], [9.908, 10.542, 9.682], [9.501, 8.416, 2.684], [8.905, 8.586, 8.546]], "Se": [[3.391, 8.484, 5.95], [4.46, 9.792, 2.756], [8.965, 4.384, 2.573], [8.076, 8.326, 12.426], [4.207, 8.513, 13.049], [8.196, 0.308, 8.959], [10.386, 1.481, 5.83], [6.153, 6.729, 1.318], [11.721, 1.437, 9.189], [11.486, 9.567, 11.221], [12.619, 6.632, 8.586], [0.497, 0.038, 6.346], [9.713, 1.832, 12.244], [9.025, 11.873, 13.327], [13.168, 3.537, 11.773], [2.792, 1.796, 9.06], [8.803, 6.296, 9.75], [0.498, 0.877, 1.743], [13.059, 3.386, 6.993], [5.56, 3.43, 2.092], [10.471, 0.972, 2.075], [5.184, 0.311, 6.482], [0.33, 12.613, 9.955], [7.25, 10.34, 5.333], [12.545, 12.502, 13.088], [6.166, 6.142, 4.768], [1.222, 9.138, 10.772], [1.961, 3.039, 4.66], [2.633, 5.335, 7.459], [3.166, 4.395, 12.815], [2.72, 11.829, 0.115], [3.581, 0.263, 3.205], [3.057, 6.178, 2.628], [13.05, 4.189, 1.905], [7.43, 2.937, 6.568], [6.006, 0.622, 0.193], [10.424, 5.359, 12.952], [0.173, 6.982, 13.146], [7.561, 0.418, 3.834]], "Si": [[12.449, 6.165, 2.97], [9.811, 0.086, 4.145], [6.774, 11.93, 3.759], [12.654, 13.247, 8.188], [12.553, 7.991, 6.729], [1.078, 4.662, 5.942], [1.193, 10.676, 9.081], [13.332, 10.138, 7.278], [1.916, 12.792, 2.165], [12.197, 13.224, 1.597], [9.375, 9.722, 4.699], [1.284, 9.041, 2.373], [11.041, 10.772, 13.102], [4.201, 13.566, 8.542], [10.861, 3.629, 11.492], [4.039, 3.536, 7.966], [12.048, 11.322, 2.932], [6.84, 5.15, 2.846], [3.039, 9.65, 0.982], [11.403, 4.996, 7.5], [0.886, 11.394, 5.678], [3.348, 8.221, 10.879], [10.713, 11.634, 4.846], [12.641, 5.049, 13.374], [13.091, 7.904, 1.493], [10.136, 6.166, 3.449]]}}, "structure_relaxed_by_dft": {"cubic_cell_side_angstrom": 13.635, "positions_angstrom": {"Ge": [[5.337, 12.028, 13.431], [6.021, 13.454, 10.119], [0.023, 6.637, 5.028], [6.396, 10.783, 1.675], [3.43, 11.215, 8.45], [5.071, 4.757, 9.752], [3.212, 10.887, 6.054], [10.135, 8.328, 6.523], [10.029, 4.177, 9.341], [5.36, 1.56, 11.672], [5.85, 11.251, 11.169], [2.764, 5.625, 10.506], [6.698, 3.576, 11.243], [4.877, 9.59, 9.634], [9.874, 5.985, 5.88], [2.452, 3.88, 2.377], [6.622, 6.313, 8.622], [8.081, 10.438, 11.612], [2.019, 7.698, 4.16], [7.661, 8.683, 1.204], [10.293, 13.608, 10.645], [12.602, 1.948, 4.843], [6.362, 8.632, 7.811], [11.227, 11.457, 7.285], [2.862, 1.843, 11.795], [5.049, 2.785, 5.74], [0.744, 11.141, 3.295], [11.387, 9.511, 1.476], [7.613, 5.324, 6.576], [4.602, 12.335, 4.649], [7.986, 2.735, 9.224], [5.482, 4.923, 13.308], [9.715, 10.715, 9.747], [9.546, 8.45, 2.736], [8.787, 8.679, 8.602]], "Se": [[3.46, 8.524, 5.919], [4.463, 9.805, 2.739], [8.968, 4.416, 2.593], [7.987, 8.227, 12.56], [4.061, 8.293, 13.046], [8.165, 0.263, 9.02], [10.422, 1.485, 5.81], [6.111, 6.902, 1.583], [11.761, 1.408, 9.158], [11.358, 9.55, 11.185], [12.615, 6.704, 8.602], [0.597, 0.085, 6.265], [9.722, 1.822, 12.267], [8.991, 11.818, 13.387], [13.167, 3.462, 11.829], [2.793, 1.792, 8.989], [8.804, 6.337, 9.844], [0.545, 0.893, 1.624], [13.073, 3.442, 7.017], [5.607, 3.519, 1.828], [10.563, 1.02, 2.06], [5.288, 0.284, 6.498], [0.301, 12.6, 9.884], [7.312, 10.466, 5.368], [12.536, 12.459, 13.025], [6.025, 5.851, 4.871], [1.144, 9.084, 10.683], [2.013, 3.049, 4.739], [2.724, 5.402, 7.424], [3.031, 4.208, 12.727], [2.742, 11.801, 0.082], [3.583, 0.322, 3.203], [3.087, 6.195, 2.65], [13.097, 4.186, 1.944], [7.457, 2.931, 6.794], [5.995, 0.596, 0.179], [10.489, 5.405, 12.999], [0.247, 6.947, 13.171], [7.617, 0.463, 3.803]], "Si": [[12.47, 6.16, 2.982], [9.866, 0.098, 4.092], [6.805, 11.981, 3.741], [12.673, 13.226, 8.069], [12.545, 8.05, 6.705], [1.116, 4.711, 5.967], [1.156, 10.66, 9.014], [13.346, 10.216, 7.167], [1.961, 12.82, 2.127], [12.252, 13.242, 1.514], [9.423, 9.785, 4.734], [1.315, 9.052, 2.369], [11.009, 10.737, 13.08], [4.212, 13.537, 8.518], [10.866, 3.633, 11.563], [4.092, 3.54, 7.918], [12.089, 11.357, 2.866], [6.828, 5.145, 2.845], [3.067, 9.622, 0.948], [11.406, 5.04, 7.549], [0.951, 11.45, 5.623], [3.269, 8.138, 10.822], [10.806, 11.669, 4.787], [12.694, 5.024, 13.407], [13.137, 7.891, 1.486], [10.155, 6.185, 3.491]]}}, "run_times": ["melt and quench on a learned NEP in LAMMPS, and an anneal on PET-MAD-S 1.6, 6 runs (100 atoms): 1,171 to 1,458 s each on 4 vCPUs (AMD EPYC).", "r²SCAN+rVV10 relaxation in VASP, 6 runs (100 atoms): 364 to 1,871 s each on 16 vCPUs (AMD EPYC, Intel Xeon).", "r²SCAN response to a field in VASP, 4 runs (100 atoms): 1,473 to 2,793 s each on 16 vCPUs (AMD EPYC).", "r²SCAN+rVV10 force constants in VASP, 4 runs (100 atoms): 387 to 564 s each on 16 vCPUs (AMD EPYC, Intel Xeon).", "r²SCAN+rVV10 elastic constants in VASP, 6 runs (100 atoms): 588 to 1,063 s each on 16 vCPUs (AMD EPYC, Intel Xeon).", "HSE06 levels in VASP, 4 runs (100 atoms): 150 to 187 s each on 16 vCPUs (AMD EPYC).", "r²SCAN optical spectrum in VASP, 4 runs (100 atoms): 312 to 547 s each on 16 vCPUs (AMD EPYC, Intel Xeon)."]}